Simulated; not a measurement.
{"formula": "Sr2SiO4", "space_group": "P2_1/c", "property": "point defect", "of": {"defect": "Cl on O's site", "site": ["O", "4e", 0.2908, 0.0042, 0.5699]}, "method": {"name": "HSE06 supercell at one k-point, with the atoms relaxed from where r²SCAN left them after a search in PBEsol, and corrected for its size, with r²SCAN's changes of energy in a larger supercell of 252 atoms", "program": "VASP 6.6.1, with our DFT code for the band gap and the permittivities, and pydefect 0.10.1 for the correction", "known_error": "Twenty donors' levels were 0.13 eV from measured ones on average, but the eight deeper than 0.1 eV were 0.3 off and the worst 1.2; those tests had no larger supercell and no relaxation in the hybrid."}, "notes": ["Only the nearest neighbours are listed, so longer bonds may be left out. An element's sites are numbered in the order in which the structure lists them.", "The remaining notes are on the crystal's structure and ground state.", "The gap in r²SCAN is typically 20 to 30% too narrow, by our tests."], "caution": "Some of these results are doubtful; see the notes after them.", "structure": {"cell": {"a": 5.672, "b": 7.089, "c": 11.007, "beta": 117.84}, "sites": [["Sr", "4e", 0.0296, 0.0004, 0.3026], ["Sr", "4e", 0.3135, 0.1579, 0.0767], ["Si", "4e", 0.3394, 0.7212, 0.0812], ["O", "4e", 0.155, 0.6773, 0.6411], ["O", "4e", 0.2428, 0.6817, 0.4291], ["O", "4e", 0.2908, 0.0042, 0.5699], ["O", "4e", 0.3459, 0.2307, 0.8222]], "relaxed_in": "r²SCAN", "starting_structure": "a calculated one from the Materials Project"}, "values": {"host_band_gap_eV": 6.34, "stable_charges": [1, -1], "transition_levels": [{"charges": "+1/-1", "above_valence_band_eV": 5.28, "below_conduction_band_eV": 1.06}]}, "ground_state": {"method": "r²SCAN", "program": "our DFT code", "energy_above_hull_meV_per_atom": 0, "magnetic_order": "none"}, "notes_on_the_results": {"notes": ["Charges from +1 to −1 were calculated, in a supercell of 112 atoms whose images lie 12.1 Å apart. There, at one mean-value k-point, away from Γ, VASP relaxed 38 defect structures with PBEsol, and then, with r²SCAN, the best at each charge that the defect held. A relaxation stops, often at its first step in the second functional, once it is predicted to gain under 4 meV more in the first or 8 meV in the second, and that gain is counted. One that runs out of steps may have up to 50 meV left. The size correction (after Kumagai and Oba) uses a static permittivity of 9.8 to 14.8 by axis. Each of three sites of O had its own search through the charges. The numbers here are for the site O3, on which the defect costs least in r²SCAN, to within 0.05 eV, at a charge of 0. Of the four sites that O has, only three were calculated.", "VASP then relaxed the perfect cell and four of the defect's structures in HSE06, on the same lattice. The perfect cell's atoms moved by up to 0.02 Å, which gained 0.04 eV, and the defect's structures were given the same moves beforehand. The valence-band top is the perfect cell's highest level, moved by r²SCAN's step from its k-point to the true top, and the gap of 6.3 eV is HSE06's by our DFT code.", "With r²SCAN, VASP also relaxed the states that are stable or nearly so in a larger supercell, of 252 atoms whose images lie 15.3 Å apart, and corrected them likewise. That changed their energies by −0.10 eV at +1, −0.14 eV at 0 and −0.11 eV at −1. HSE06 wasn't run in that cell, and its energies at those charges are given the same changes.", "As the Fermi level rises through the gap, the defect's charge goes from +1 to −1. (+1/−1) lies 5.28 eV above the valence-band top and 1.06 eV below the conduction-band bottom. It takes more than one electron at once (negative U), and there the charge 0 lies 0.30 eV higher.", "Counting from the valence-band top, the study from r²SCAN's energies, in the same gap, has (+1/0) at 4.87 eV; (0/−1) unsettled at 5.76 eV. That study's energy at a charge of 0 isn't plain r²SCAN's, whose self-interaction tends to spread a carrier. The trapped electron's energy is taken from its orbital, as calculated in the same structure without that carrier. Not all of that study's levels are settled.", "At a charge of +1, it has 1 Si at 2.07 Å and 2 Sr at 2.66 to 3.00 Å, where O had 1 Si at 1.61 Å and 2 Sr at 2.39 to 2.60 Å, and lies 0.4 Å off the site. At a charge of −1, it has 1 Si at 2.58 Å, 5 Sr at 2.60 to 3.18 Å and 3 O at 2.80 to 2.91 Å, where O had 1 Si at 1.61 Å, 3 Sr at 2.39 to 2.76 Å and 1 O at 2.66 Å, and lies 0.7 Å off the site, and one O atom has moved 1.1 Å away from the defect's site.", "The defect's own relaxation in HSE06 gained 0.03 eV at +1, 0.01 eV at 0 and 0.02 eV at −1. With self-interaction taken out, the study in r²SCAN traps an electron 1.46 eV from the conduction-band bottom, at a charge of 0. Methods can differ by half an eV or more on such a carrier, even on one structure.", "The following capture's numbers are only for information, and aren't settled, since one of its two states isn't counted as stable. At a charge of −1 the defect can capture a hole from the valence-band top, which frees 4.98 eV. The atoms then move, by 5.1 amu^½ Å in mass-weighted distance, and give 1.64 eV to phonons, so the emission peaks at 3.34 eV. Of that relaxation, 0.41 eV is the correction for the cell's size, mostly for the ions' polarisation beyond it. The motion and its forces are only those within the cell. By the forces that set off that motion, the phonons' mean energy is 60 meV, and so the Huang–Rhys factor is 27. That makes the band 0.74 eV wide at half its height in the cold, and 0.82 eV at 300 K. The two states' parabolas cross 1.7 eV up, which is the classical barrier to capture without light. Any error in HSE06's gap passes into these energies. This capture is at the level (0/−1), 4.98 eV above the valence-band top and 1.36 eV below the conduction-band bottom. That isn't among the levels above, since the state at a charge of 0 misses being stable by 0.30 eV where it comes nearest. In that state, with one unpaired electron and 74% of the atoms' spin on one Si, one O and one Cl, it has 1 Si at 2.34 Å, 5 Sr at 2.62 to 3.27 Å and 2 O at 2.77 Å, where O had 1 Si at 1.61 Å, 3 Sr at 2.39 to 2.76 Å and 1 O at 2.66 Å, and lies 0.7 Å off the site.", "The levels on the other sites are only for information, and are from r²SCAN's energies in the first supercell, counted from HSE06's valence-band top. On O1 it costs 0.17 eV less in mid-gap, and has (+1/−1) at 5.19 eV. On O4 it costs 0.01 eV less in mid-gap, and has (+1/−1) at 5.21 eV.", "HSE06 often makes so wide a gap too narrow, by a few tenths of an eV or, in the widest, by over 2 eV, so levels may lie further from one edge or both than is given, and one just inside the true gap may be missed."]}, "run_times": {"this_property": ["Our DFT code, r²SCAN single point (28 atoms, 24 k-points): 17 s on 4 vCPUs (AMD EPYC).", "Our DFT code, HSE06 single point with band energies (28 atoms, 18 k-points, bands at 6 k-points): 2.5 min on 16 vCPUs (AMD EPYC).", "Our DFT code, r²SCAN single point with band energies (28 atoms, 48 k-points, bands at 4 k-points): 12 s on 16 vCPUs (AMD EPYC).", "Our DFT code, r²SCAN DFPT Γ-point phonons, permittivity and Born charges with their ground state (28 atoms, 24 k-points, further k-points of its own for the field's response): 69 s on 16 vCPUs (AMD EPYC).", "pydefect, finite-size charge corrections, 46 runs: 2 to 5 s each on 4 vCPUs, summing to 1.8 min.", "Its runs, timed or not, include those on the perfect crystal, and the semilocal search for the defect's structures."]}}